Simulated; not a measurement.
{"formula": "Pb4VSb3O13", "space_group": "Cm", "property": "refractive index and optical absorption", "method": {"name": "r²SCAN+U by independent particles, moved to HSE06's gap, without excitons, local fields, phonons or spin–orbit coupling", "program": "dft", "known_error": "Our tests don't cover a spectrum that fails its checks."}, "notes": ["HSE06 can hold up moments and open a false gap in a compound that is really a metal, as many with one d electron or a mixed valence are.", "The remaining notes are on the crystal's structure and ground state.", "In our tests on oxides, the gap in r²SCAN with a U missed measured ones by 0.5 eV on average, and was about as often too wide as too narrow.", "r²SCAN+U can choose the wrong magnetic order, or give one to a crystal that really has none.", "With a U, an order of the d orbitals can distort a crystal far more than it really does."], "caution": "Some of these results are doubtful; see the notes after them.", "structure": {"cell": {"a": 12.77, "b": 7.448, "c": 7.435, "beta": 124.81}, "sites": [["Pb", "2a", 0, 0, 0], ["Pb", "2a", 0.0026, 0, 0.4964], ["Pb", "4b", 0.247, 0.2472, 0.4947], ["V", "2a", 0.5005, 0, 0.9972], ["Sb", "2a", 0.5003, 0, 0.4998], ["Sb", "4b", 0.2498, 0.2506, 0.998], ["O", "2a", 0.1779, 0, 0.9251], ["O", "2a", 0.4287, 0, 0.6705], ["O", "2a", 0.5747, 0, 0.3315], ["O", "2a", 0.8197, 0, 0.0695], ["O", "2a", 0.8761, 0, 0.6209], ["O", "4b", 0.1232, 0.3036, 0.6808], ["O", "4b", 0.1278, 0.3051, 0.0699], ["O", "4b", 0.372, 0.1993, 0.9242], ["O", "4b", 0.3761, 0.1983, 0.3186]], "relaxed_in": "r²SCAN+U (U = 1 eV on V)", "starting_structure": "a guess, made by putting other elements into another crystal's structure, and relaxing or resizing it with learned potentials"}, "values": {"refractive_index_at_589_nm": null, "onset_of_direct_absorption_at_1_per_μm_eV": null}, "ground_state": {"method": "r²SCAN+U", "program": "dft", "energy_above_hull_meV_per_atom": 0, "magnetic_order": "antiferromagnetic", "kind_of_order_is_decided_in_this_method": false}, "notes_on_the_results": {"notes": ["The unshifted direct gap is under 0.15 eV. The dipoles grow as one over that gap, and a shift doesn't shrink them, so the absorption near the edge can be far too high. So none of the figures in these notes is given as a value.", "Optical spectrum by independent particles, in the DFT code with r²SCAN+U, without excitons, local fields, phonons or spin–orbit coupling. Every transition is moved up by 0.87 eV, which makes the least direct gap 0.94 eV, as in HSE06. That is also its band gap.", "The transition across r²SCAN+U's least direct gap is forbidden or nearly so: its Kane energy 2|p|²/m is under 0.01 eV. The first one at that point whose mean Kane energy is 1 eV or more lies 2.53 eV higher.", "Averaged over polarisations, absorption reaches 1 per μm (10⁴ cm⁻¹) at 2.68 eV, which is 1.74 eV above the band gap of 0.94 eV, and 10 per μm at 3.34 eV. At 589 nm (2.10 eV) it is 0.19 per μm. Direct absorption that is under 1 per μm, but can still matter in a thick piece, begins at the least direct gap of 0.94 eV.", "Some polarisation reaches 1 per μm at 2.59 eV, and at 3.04 eV all of them do, a spread of 0.45 eV. The first polarisation lies along b and the last at 50° from c, 90° apart.", "Up to 8 eV, the mean ε₂, smoothed by 0.1 eV, has a peak of 6.3 at 6.4 eV.", "With the ions held, the mean permittivity is 5.07 in the static limit, for a long-wave index of 2.25 and a birefringence of 0.041. At 589 nm the mean refractive index is 2.35 (2.32 at 45° from c, 2.36 along b and 2.37 at 11° from a), with a birefringence of 0.050. That photon's energy lies above the direct gap, so the index there is the real part of a complex one, and can change fast with the wavelength. The mean index rises by 0.1102 from 656 to 486 nm, for an Abbe number of 12.2, which doesn't count, since the crystal absorbs at or near those wavelengths.", "Sunlight (AM1.5G) offers 51.5 mA/cm² above the band gap of 0.94 eV, of which a film 500 nm thick on a mirror, with no reflection at its front, absorbs 12.2. With only the radiative loss of a perfect absorber with that gap, the film's efficiency would be 6.9%.", "The shift exceeds the gap that it corrects, so the strength of the absorption near the edge is uncertain. In a magnet one shift for all transitions is crude, and those within an ion's own shell, which colour many such crystals, are missing. With Pb, spin–orbit coupling could lower the edge by anything from almost nothing to about 1.2 eV, and no value from this spectrum is corrected for that. If p, d or f levels of Pb and Sb form a band edge, spin–orbit coupling mixes them, which can brighten a weak or forbidden transition, though not one that parity forbids, and can shrink the spread between polarisations.", "The remaining notes are on the crystal's structure and ground state.", "The crystal's structure is within 0.1 Å of space group R3m.", "The crystal's relaxation began in space group R3m with 21 atoms in the primitive cell, and didn't keep that symmetry.", "The magnetic order is undecided, since the lowest states are too close to rank with confidence."]}, "run_times": {"this_property": ["HSE06 single point with band energies, 3 runs (42 atoms, 15 k-points, bands at 5 k-points, spin-polarised): 2.5 to 4.2 min each on 32 vCPUs (Intel Xeon), summing to 9.9 min.", "PBEsol+U single point, 2 runs (42 atoms, 4 k-points, spin-polarised): 18 to 24 s each on 4 vCPUs (Intel Xeon).", "PBEsol+U search for the lowest filling of the orbitals (42 atoms, 4 k-points, spin-polarised, light settings): 4.7 min on 4 vCPUs (Intel Xeon).", "r²SCAN+U single point with independent-particle optics (42 atoms, 192 k-points, 327 bands, k·p interpolation between the k-points, spin-polarised): 13 min on 16 vCPUs (Intel Xeon).", "r²SCAN+U single point with independent-particle optics (42 atoms, 192 k-points, 1 k-point for the optics, 58 empty bands, spin-polarised): 7.8 min on 16 vCPUs (Intel Xeon).", "Together these used 11 vCPU-hours."]}}